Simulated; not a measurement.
{"formula": "TaRh2", "space_group": "I4_1/amd", "property": "orbital make-up of the electronic states", "method": {"name": "r²SCAN, with Löwdin's projections of the states", "program": "our DFT code", "known_error": "In our tests on 61 crystals, our DFT code and VASP agreed within 0.05 eV on a centre and 1 point on a share nine times in ten, but another choice of orbitals often changes a share by 10 to 60% of itself, and typically moves a centre by 0.1 eV, or by 0.3 for an early metal's d and 0.7 for a metal's p."}, "notes": ["Our DFT code projects the states on free atoms' orbitals, made orthogonal by Löwdin's method, and our own script averages over energy, so counts and shares are approximate.", "A shell's centre is the mean energy of the middle 80% of its filled states, over all its element's atoms, and its marks are the means around their 10% and 90% points. Its count includes its share of the bonds, so a formally empty shell has one too.", "Energies are from the Fermi level, and states are counted down to −12 eV, or −17 for Ta 5d. A shell may have gaps between its marks, so its centre is a mean and needn't be a level. Weight in a distant band can pull a mark far out, and the centre too.", "Densities of states are of both spins, and are converged to about 5%, except beside narrow peaks and in dips. Those at the Fermi level are averaged over about 0.1 eV, so beside a steep edge they take in its tail.", "The rest of the states lies in shells that aren't named, such as most elements' outer s, or in no orbital, as between the atoms. Most metals' empty p shells aren't projected on, so their neighbours' counts and shares take in part of that weight.", "These states are calculated without spin–orbit coupling, which would split Ta 5d."], "values": {"filled_shells": {"Ta 5d": {"electrons_per_atom": 3.7, "centre_eV": -3.52, "lower_mark_eV": -5.8, "upper_mark_eV": -1.1}, "Rh 4d": {"electrons_per_atom": 8.2, "centre_eV": -3.39, "lower_mark_eV": -5.6, "upper_mark_eV": -1.3}}, "states_at_the_fermi_level_per_eV_per_atom": 0.47, "mean_states_per_eV_per_atom_in_ranges_from_the_fermi_level": {"−1.5 to 0 eV": 0.65, "−0.3 to 0 eV": 0.33, "0 to 0.3 eV": 0.64, "0 to 1.5 eV": 0.81}, "shares_at_the_fermi_level_percent": {"Rh 4d": 59, "Ta 5d": 29, "the rest": 12}, "states_at_the_fermi_level_per_eV_per_atom_of_its_element": {"Ta 5d": 0.4, "Rh 4d": 0.41}}, "structure": {"origin_choice": 2, "cell": {"a": 3.854, "c": 24.055}, "sites": [["Ta", "8e", 0, 0.25, 0.298], ["Rh", "8e", 0, 0.25, 0.1256], ["Rh", "8e", 0, 0.25, 0.7918]], "relaxed_in": "r²SCAN", "starting_structure": "a calculated one from the Alexandria database"}, "ground_state": {"method": "r²SCAN", "program": "our DFT code", "energy_above_hull_meV_per_atom": 0, "magnetic_order": "none"}, "notes_on_the_results": {"notes": ["Within 1.5 eV of the Fermi level the density of states, per eV and atom and averaged over about 0.1 eV, is highest (1.16) at −1.25 eV. Within 1.5 eV of the Fermi level it is lowest (0.32) at −0.20 eV."]}, "run_times": {"this_property": ["Our DFT code, r²SCAN single point with density of states (12 atoms, 9×9×9 k-mesh, 17×17×17 k-mesh for the density of states): 71 s on 16 vCPUs (Intel Xeon)."]}}